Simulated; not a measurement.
{"series": "A free film of monoclinic (P2₁/c) Hf0.5Zr0.5O2 with (111) faces, 2 layers of cations thick, bare", "what_changes": "the strain", "about": "These values are gathered from the members' own records, and the series may have further members that aren't given here. A pair of members is compared in the methods that have both. The methods disagree on it if two put it in opposite orders, each by more than any stated margin, and it's otherwise too close to tell if one is within that margin. Signs are counted likewise. A percentage is null where the mean size is within the margin. Agreement between methods doesn't show that they're right.", "quantities": [{"quantity": "the film's energy over the compound's usual crystal, in meV per cation", "methods_and_checks": ["Single points, in VASP unless another code is named, on r²SCAN+rVV10 structures that the learned potential PET-MAD searched, at 0 K with static nuclei. One-shot HSE06 is HSE06's energy and levels on r²SCAN+rVV10's orbitals, without self-consistency. r²SCAN+rVV10's bare surface energies, as means over Wulff shapes, against 17 measured on oxides, nearly all by calorimetry on powders: 28% off on average (our mark is 25%), and 7 are too large in size; the changes between them are 79% off (mark 50%), and 37 of 49 go the right way. This missed our marks. The measurements disagree too: monoclinic ZrO2 has 3.45 J/m² by its heat of solution (Radha et al., 2009), and 1.93 by that of adsorbing water (Drazin and Castro, 2015). r²SCAN+rVV10's shifts of the outer atoms, against 18 from diffraction on TiO2, Al2O3, MgO and ZnO: 64% off on average (our mark is 40%), and 12 are too large in size; 16 of 18 have the right sign. This missed our marks. A search with twice the effort, from another seed, found a lower form, by over 0.02 J/m², in 0 of 40 bare films that keep their phase. The largest gain was 0.00 J/m², or 0% of their mean surface energy. The records give the forms so found, but a film with no such start may have missed as much."], "members": [{"member": "at its crystal's own lattice", "r²SCAN+rVV10": 1221.2, "r²SCAN": 1055.9, "PBEsol": 1002.9, "LDA": 1186.7, "one-shot HSE06": 971.4, "HSE06": 969.6}, {"member": "with its lattice free", "note": "It has left its phase, as it was cut.", "r²SCAN+rVV10": 840.5, "r²SCAN": 727.4, "PBEsol": 664.3, "LDA": 743.6, "one-shot HSE06": 654.3, "HSE06": 652.8}], "agreement": {"margin": 8.0, "all methods": {"on_each_member's_sign": {"agree": 2, "disagree": 0}, "on_each_pair's_order": {"agree": 1, "disagree": 0}}, "r²SCAN against r²SCAN+rVV10": {"on_each_member's_sign": {"agree": 2, "disagree": 0}, "on_each_pair's_order": {"agree": 1, "disagree": 0}, "mean_difference": -139.0, "mean_absolute_difference_as_percent_of_the_mean_size": 13.5, "mean_absolute_difference_in_changes_between_members_as_percent_of_their_mean_size": 13.7}, "PBEsol against r²SCAN+rVV10": {"on_each_member's_sign": {"agree": 2, "disagree": 0}, "on_each_pair's_order": {"agree": 1, "disagree": 0}, "mean_difference": -197.0, "mean_absolute_difference_as_percent_of_the_mean_size": 19.1, "mean_absolute_difference_in_changes_between_members_as_percent_of_their_mean_size": 11.1}, "LDA against r²SCAN+rVV10": {"on_each_member's_sign": {"agree": 2, "disagree": 0}, "on_each_pair's_order": {"agree": 1, "disagree": 0}, "mean_difference": -65.7, "mean_absolute_difference_as_percent_of_the_mean_size": 6.4, "mean_absolute_difference_in_changes_between_members_as_percent_of_their_mean_size": 16.4}, "one-shot HSE06 against r²SCAN+rVV10": {"on_each_member's_sign": {"agree": 2, "disagree": 0}, "on_each_pair's_order": {"agree": 1, "disagree": 0}, "mean_difference": -218.0, "mean_absolute_difference_as_percent_of_the_mean_size": 21.1, "mean_absolute_difference_in_changes_between_members_as_percent_of_their_mean_size": 16.7}, "HSE06 against r²SCAN+rVV10": {"on_each_member's_sign": {"agree": 2, "disagree": 0}, "on_each_pair's_order": {"agree": 1, "disagree": 0}, "mean_difference": -220.0, "mean_absolute_difference_as_percent_of_the_mean_size": 21.3, "mean_absolute_difference_in_changes_between_members_as_percent_of_their_mean_size": 16.8}}}, {"quantity": "the film's gap, in eV", "methods_and_checks": ["Single points, in VASP unless another code is named, on r²SCAN+rVV10 structures that the learned potential PET-MAD searched, at 0 K with static nuclei. One-shot HSE06 is HSE06's energy and levels on r²SCAN+rVV10's orbitals, without self-consistency. The crystals' ionisation energies in HSE06, one-shot or self-consistent, against 9 from photoemission on oxides and GaN: 7% off on average (our mark is 10%), and 3 are too large in size; the changes between them are 71% off (mark 50%), and 24 of 27 go the right way. This missed our marks. A search with twice the effort, from another seed, found a lower form, by over 0.02 J/m², in 0 of 40 bare films that keep their phase. The largest gain was 0.00 J/m², or 0% of their mean surface energy. The records give the forms so found, but a film with no such start may have missed as much. One-shot gaps are wider than self-consistent ones by 10% in TiO2, 32% in CeO2, and within 5% of them in our other compounds that had both."], "members": [{"member": "at its crystal's own lattice", "r²SCAN+rVV10": 4.42, "one-shot HSE06": 5.63, "HSE06": 5.51}, {"member": "with its lattice free", "note": "It has left its phase, as it was cut.", "r²SCAN+rVV10": 4.69, "one-shot HSE06": 5.9, "HSE06": 5.81}], "agreement": {"margin": 0.05, "all methods": {"on_each_member's_sign": {"agree": 2, "disagree": 0}, "on_each_pair's_order": {"agree": 1, "disagree": 0}}, "one-shot HSE06 against r²SCAN+rVV10": {"on_each_member's_sign": {"agree": 2, "disagree": 0}, "on_each_pair's_order": {"agree": 1, "disagree": 0}, "mean_difference": 1.21, "mean_absolute_difference_as_percent_of_the_mean_size": 26.6, "mean_absolute_difference_in_changes_between_members_as_percent_of_their_mean_size": 0.0}, "HSE06 against r²SCAN+rVV10": {"on_each_member's_sign": {"agree": 2, "disagree": 0}, "on_each_pair's_order": {"agree": 1, "disagree": 0}, "mean_difference": 1.1, "mean_absolute_difference_as_percent_of_the_mean_size": 24.3, "mean_absolute_difference_in_changes_between_members_as_percent_of_their_mean_size": 11.1}}}]}